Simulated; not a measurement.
{"formula": "NbVMo2", "space_group": "Fm-3m", "property": "Bader charges", "method": {"name": "r²SCAN, with Bader's analysis of the density", "program": "our DFT code", "known_error": "In our tests on over 100 crystals, our DFT code's and VASP's mean charges of an element differed by 0.01 e in the median, and by about 0.3 e at most, in perchlorates, where our DFT code's match a calculation with all the electrons."}, "notes": ["A Bader charge is not an oxidation state: in a salt it's usually smaller, and in an alloy it also counts how the atoms share the space.", "Our own script averages the atoms' charges, and gives any maximum of the density on a bond between two like atoms of a non-metal or metalloid to those atoms.", "Electrons between the atoms, as in an electride, count as an atom's unless the density has a maximum there."], "structure": {"cell": {"a": 6.283}, "sites": [["Nb", "4a", 0, 0, 0], ["V", "4b", 0.5, 0.5, 0.5], ["Mo", "8c", 0.25, 0.25, 0.25]], "relaxed_in": "r²SCAN", "starting_structure": "a calculated one from the Alexandria database"}, "values": {"mean_charges_e": {"Nb": 0.51, "V": 0.69, "Mo": -0.6}, "mean_basin_volumes_Å3": {"Nb": 14.7, "V": 11.2, "Mo": 18.1}}, "ground_state": {"method": "r²SCAN", "program": "our DFT code", "energy_above_hull_meV_per_atom": 36, "magnetic_order": "none"}, "notes_on_the_results": {"notes": ["The remaining notes are on the crystal's structure and ground state.", "Another structure of this formula, one from Alexandria in space group Pmma, lies 8 meV per atom below the crystal."]}, "run_times": {"this_property": ["Our DFT code, r²SCAN single point with Bader charges (4 atoms, 15×15×15 k-mesh): 12 s on 4 vCPUs (Intel Xeon)."]}}